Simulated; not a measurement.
{"formula": "K4Np3ZrS8", "space_group": "R-3m", "property": "altermagnetism and spin splitting", "method": {"name": "r²SCAN+rVV10", "program": "dft", "known_error": "Its classing of a given order agreed with a second analysis for all 137 antiferromagnets in our tests, so it is as sure as the calculated order and structure."}, "notes": ["These values belong to the calculated collinear order, which may well not be the real one, and another order would have others.", "The values leave out spin–orbit coupling.", "The remaining notes are on the crystal's structure and ground state.", "A partly filled 5f shell has several states in r²SCAN, and a calculation can end in one that is up to 0.1 eV per atom above the lowest, with another gap and another ranking of the magnetic orders. In our tests, r²SCAN's volumes for metals with moments on uranium, plutonium or americium ran from 6% too small to 15% too large.", "The moments on neptunium are the spins alone, without the orbital moment, which opposes the spin and is usually as large or larger. The real moments on neptunium, and their order, may be quite different, and in many such metals they vanish.", "DFT can miss strong correlation in the 5f bands of neptunium, so the real states at the Fermi level may be quite different.", "r²SCAN+rVV10 can give a metal moments that are too large, or that the real one lacks, and can choose the wrong order."], "caution": "The crystal's structure or ground state is in some doubt; see the notes after the results.", "structure": {"cell": {"a": 8.081, "c": 21.815}, "sites": [["K", "3a", 0, 0, 0], ["K", "9e", 0.5, 0, 0], ["Np", "9d", 0.5, 0, 0.5], ["Zr", "3b", 0, 0, 0.5], ["S", "6c", 0, 0, 0.2372], ["S", "18h", 0.1579, 0.8421, 0.5681]], "relaxed_in": "r²SCAN+rVV10", "starting_structure": "a calculated one from the Alexandria database"}, "values": {"is_altermagnet": false, "largest_spin_moment_within_a_sphere_μB": 3.64}, "ground_state": {"method": "r²SCAN+rVV10", "program": "dft", "energy_above_hull_meV_per_atom": 18, "magnetic_order": "antiferromagnetic", "kind_of_order_is_decided_in_this_method": false}, "notes_on_the_results": {"notes": ["In the calculated order, spins are parallel out to 7.00 Å, and opposed in all of the Np–Np pairs at 7.64 Å and in all of the Np–Zr pairs at 7.64 Å. The real crystal's pattern can be another.", "It isn't an altermagnet, since a translation takes one spin's atoms to the other's, which makes the two spins' bands the same at every k-point. None of the orders that were searched is one.", "The remaining notes are on the crystal's structure and ground state.", "The magnetic order is undecided, since the lowest states are too close to rank with confidence.", "The Zr ions lie on a symmetry axis and, by a rough count from the net moment, may have their d level partly filled, and no run started from a Jahn–Teller distortion that alternates from ion to ion. So r²SCAN+rVV10 could have missed a gap that needs such a distortion, or an order of the orbitals or charges.", "Spin–orbit coupling takes the ground state's density of states at the Fermi level from 0.16 to 0.36 per eV per atom."]}}